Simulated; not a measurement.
{"formula": "AcUZrS6", "space_group": "P-31c", "property": "effective masses", "method": {"name": "r²SCAN+rVV10 without spin–orbit coupling or phonons, as the bare bands' conductivity masses, averaged over each edge's carriers at 300 K", "program": "The DFT code and BoltzTraP2 26.3.1"}, "notes": ["A carrier's mass is the harmonic mean over directions.", "The distance to the next band is the least at one k-point, among the states within 0.1 eV of the edge.", "The masses are averaged over magnetic domains.", "The moments are held in their order, which a real crystal may have lost at 300 K. Another order, even of nearly the same energy, can halve or double a heavy mass.", "Values are capped at 50 mₑ. A heavier mass is only rough, and the interpolation's noise can make it far too light.", "In reality an actinide's 5f bands are much changed by spin–orbit coupling and by correlation, which are left out, so the figures for any edge that is made of them are only a rough guide.", "The remaining notes are on the crystal's structure and ground state.", "A partly filled 5f shell has several states in r²SCAN, and a calculation can end in one that is up to 0.1 eV per atom above the lowest, with another gap and another ranking of the magnetic orders.", "The ground state's moments on uranium are the spins alone, without the orbital moments that spin–orbit coupling brings. The real moments on uranium, and their order, may be quite different, or they may vanish.", "r²SCAN puts the filled 5f levels of uranium too high and the empty ones too low, so the real gap may be much wider than r²SCAN's.", "With spin–orbit coupling a gap in r²SCAN+rVV10 is usually too narrow, so it needn't be nearer the real one than the gap without.", "r²SCAN+rVV10 can choose the wrong magnetic order, or give one to a crystal that really has none."], "caution": "Some of these results are doubtful; see the notes after them.", "values": {"electron_mass_mₑ": 7.0, "electron_masses_by_direction_mₑ": {"in the ab plane": 4.8, "along c": "over 50"}, "electron_density_of_states_mass_mₑ": 9.7, "effective_density_of_conduction_states_at_300_K_per_cm3": 7.6e+20, "distance_to_the_next_conduction_band_of_its_spin_eV": 0.0, "hole_mass_mₑ": "over 50", "hole_masses_by_direction_mₑ": {"in the ab plane": "over 50", "along c": "over 50"}, "hole_density_of_states_mass_mₑ": 24, "effective_density_of_valence_states_at_300_K_per_cm3": 3e+21, "distance_to_the_next_valence_band_of_its_spin_eV": 0.0}, "structure": {"cell": {"a": 6.697, "c": 12.55}, "sites": [["Ac", "2b", 0, 0, 0], ["U", "2c", "1/3", "2/3", 0.25], ["Zr", "2d", "2/3", "1/3", 0.25], ["S", "12i", 0.0055, 0.3749, 0.6318]], "relaxed_in": "r²SCAN+rVV10", "starting_structure": "a calculated one from the Alexandria database"}, "ground_state": {"method": "r²SCAN+rVV10", "program": "dft", "energy_above_hull_meV_per_atom": 92, "magnetic_order": "antiferromagnetic"}, "notes_on_the_results": {"notes": ["Electrons: 4.78 mₑ in the ab plane and 120 along c, with a harmonic mean of 7.03. Their density-of-states mass, with all bands and valleys, is 9.73 mₑ. At the edge's own wavevector, the next band of its spin lies 0.02 eV higher. Among the states within 0.1 eV of the edge, that vertical distance falls to zero.", "Holes: 950 mₑ in the ab plane and 260 along c, with a harmonic mean of 500. Their density-of-states mass, with all bands and valleys, is 24.2 mₑ. At the edge's own wavevector, the next band of its spin lies 0.01 eV lower. Among the states within 0.1 eV of the edge, that vertical distance falls to zero.", "The gap of these bands, 1.23 eV, is well under HSE06's, 2.51, so their edges may be other states than the real ones, or have other shapes.", "The magnetic cell is twice as large as the crystal's primitive cell. That folds the bands, so the next band can be the same one, brought from another wavevector.", "The remaining notes are on the crystal's structure and ground state.", "The ground state's band edges weren't searched for again with spin–orbit coupling, so its gap with that may be too wide."], "on_the_method": {"known_error": "We have no test on magnets or on bands as narrow as its electrons' and holes', whose masses depend strongly on the functional, and whose real carriers often hop as small polarons."}}, "run_times": {"this_property": ["r²SCAN+rVV10 single point with band energies, 7 runs (36 atoms, 54 k-points, spin-polarised): from 55 s (bands at 1 k-point) to 13 min (bands at 146 k-points) on 16 vCPUs, summing to 41 min.", "BoltzTraP2, band interpolation and Boltzmann transport (36 atoms, 22 bands, 134 irreducible k-points): 4 s on 4 vCPUs (AMD EPYC).", "Together these used 11 vCPU-hours."]}}